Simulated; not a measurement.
{"formula": "Tl2CaMgCl6", "space_group": "C2/m", "property": "orbital make-up of the electronic states", "method": {"name": "r²SCAN+rVV10, with Löwdin's projections of the states", "program": "our DFT code", "known_error": "In our tests on 61 crystals, our DFT code and VASP agreed within 0.05 eV on a centre and 1 point on a share nine times in ten, but another choice of orbitals often changes a share by 10 to 60% of itself, and typically moves a centre by 0.1 eV, or by 0.3 for an early metal's d and 0.7 for a metal's p."}, "notes": ["Our DFT code projects the states on free atoms' orbitals, made orthogonal by Löwdin's method, and our own script averages over energy, so counts and shares are approximate.", "A shell's centre is the mean energy of the middle 80% of its filled states, over all its element's atoms, and its marks are the means around their 10% and 90% points. Its count includes its share of the bonds, so a formally empty shell has one too.", "Energies are from the valence-band top, and states are counted down to −17 eV. A shell may have gaps between its marks, so its centre is a mean and needn't be a level. Weight in a distant band can pull a mark far out, and the centre too.", "The shares of the highest filled and the lowest empty state are means over any states that are degenerate with them. Those within 0.3 eV can differ, since a flatter band nearby can outweigh that state.", "The rest of the states lies in shells that aren't named, such as most elements' outer s, or in no orbital, as between the atoms. Most metals' empty p shells aren't projected on, so their neighbours' counts and shares take in part of that weight.", "The empty d shell of Ca is projected on for the shares, and not for the counts.", "The d shell of Ca is wide enough to take in part of the neighbours' states, so its weight in the filled states can be too high.", "These states are calculated without spin–orbit coupling, which would split Tl 6p.", "The remaining notes are on the crystal's structure and ground state.", "Without spin–orbit coupling, the gap in r²SCAN+rVV10 of a halide of Tl or Pb is typically about 10% too narrow.", "With spin–orbit coupling a gap in r²SCAN+rVV10 is usually too narrow, so it needn't be nearer the real one than the gap without."], "structure": {"cell": {"a": 12.372, "b": 7.157, "c": 7.312, "beta": 125.46}, "sites": [["Tl", "4i", 0.2467, 0, 0.7357], ["Ca", "2a", 0, 0, 0], ["Mg", "2d", 0, 0.5, 0.5], ["Cl", "4i", 0.2609, 0, 0.1867], ["Cl", "8j", 0.0412, 0.2572, 0.3029]], "relaxed_in": "r²SCAN+rVV10", "starting_structure": "a calculated one from the Alexandria database"}, "values": {"filled_shells": {"Tl 6s": {"electrons_per_atom": 2.0, "centre_eV": -2.68, "lower_mark_eV": -3.9, "upper_mark_eV": -0.2}, "Tl 6p": {"electrons_per_atom": 0.7, "centre_eV": null, "lower_mark_eV": null, "upper_mark_eV": -1.0}, "Cl 3p": {"electrons_per_atom": 5.7, "centre_eV": -1.56, "lower_mark_eV": -3.1, "upper_mark_eV": -0.5}}, "shares_within_0.3_eV_of_the_valence_band_top_percent": {"Cl 3p": 72, "Tl 6s": 26, "Ca 3d": 1, "the rest": 1}, "shares_within_0.3_eV_of_the_conduction_band_bottom_percent": {"Tl 6p": 85, "Cl 3p": 3, "Ca 3d": 2, "the rest": 10}, "shares_of_the_highest_filled_state_percent": {"Cl 3p": 73, "Tl 6s": 26, "Ca 3d": 1, "the rest": 1}, "shares_of_the_lowest_empty_state_percent": {"Tl 6p": 86, "Ca 3d": 2, "Cl 3p": 2, "the rest": 10}}, "ground_state": {"method": "r²SCAN+rVV10", "program": "our DFT code", "energy_above_hull_meV_per_atom": 14, "magnetic_order": "none"}, "notes_on_the_results": {"notes": ["Part of Tl 6p lies far down, among the s bands, which pull its lower mark down to −13.9 eV, and can pull its centre too, which comes out at −4.18 eV, so neither is given as a value."]}, "run_times": {"this_property": ["Our DFT code, r²SCAN+rVV10 single point with density of states, 2 runs (10 atoms, 5×5×5 k-mesh, 11×11×11 k-mesh for the density of states): 40 to 88 s each on 16 vCPUs (Intel Xeon).", "Of these, the runs added for the analysis of the shells (methods run: r²SCAN+rVV10) used 23 vCPU-minutes.", "Of these, the runs added for the analysis of the band edges (methods run: r²SCAN+rVV10) used 11 vCPU-minutes.", "A calculation may also rest on runs that weren't added for it."]}}